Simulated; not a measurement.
{"formula": "Mg2Pd5", "space_group": "C2/c", "property": "relaxed structure and formation energy", "method": {"name": "r²SCAN", "program": "dft", "known_error": "On alloys and other crystals with few anions or none in our tests, it missed measured formation enthalpies by 0.05 eV per atom and volumes by 1.5% on average. Its competing phases and elements may have used any of our builds. Put on one zero, their energies agreed within 0.13 meV per atom in nine of ten, but about one magnetic run in fifty ended in another state."}, "notes": ["A learned potential took the relaxation's first steps, and DFT finished it. No distortion of lower symmetry was looked for, except any that an order of spins or orbitals brings, so the crystal may be unstable against one.", "The hull is built from a list of measured and predicted phases of these elements, in the same method. Most of those were relaxed by a learned potential and then loosely by DFT, which in a few left the potential's cell as it was.", "In our tests the cohesive energies of 22 transition metals missed by 0.4 eV per atom on average, and a compound carries its elements' errors in proportion.", "The states at the Fermi level are averaged over about 0.1 eV.", "A label such as Pd1 counts that element's sites, in the structure's order.", "The formation energy is relative to hcp Mg and fcc Pd (ferromagnetic in r²SCAN, unlike the real metal; the moments lower that metal by about 10 meV per Pd atom).", "Our list of phases has no other structure of this formula, so none was compared."], "values": {"formation_energy_eV_per_atom": -0.492, "energy_above_hull_meV_per_atom": 29, "cohesive_energy_eV_per_atom": 3.91, "band_gap_eV": 0.0, "states_at_fermi_level_per_eV_per_atom": 0.35, "unenhanced_sommerfeld_coefficient_mJ_per_K2_per_mol_of_atoms": 0.83, "density_g_per_cm3": 9.0, "volume_Å3_per_atom": 15.31, "magnetic_order": "none", "dimensions_of_bonding": 3, "is_polar": false, "nearest_neighbours_Å": {"Mg–Pd": 2.67}, "neighbours": {"Mg": "10 Pd at 2.67 to 2.81 Å and 2 Mg at 2.99 and 3.02 Å [anticuboctahedron]", "Pd1": "6 Mg (2 at 2.75 and 4 at 2.80 Å) and 6 Pd (2 at 2.75, 2 at 2.84 and 2 at 2.85 Å) [anticuboctahedron]", "Pd2": "4 Mg at 2.68 to 2.80 Å and 8 Pd at 2.74 to 2.89 Å [anticuboctahedron]", "Pd3": "3 Mg (1 at 2.67, 1 at 2.78 and 1 at 2.81 Å) and 9 Pd at 2.74 to 2.89 Å [anticuboctahedron]"}, "lowest_mixture_of_other_formulas": [{"formula": "MgPd3", "space_group": "I4/mmm", "share_of_atoms": 0.571, "formation_energy_eV_per_atom": -0.471, "structure_is_from": "the Materials Project"}, {"formula": "MgPd2", "space_group": "Pnma", "share_of_atoms": 0.429, "formation_energy_eV_per_atom": -0.587, "structure_is_from": "the Materials Project"}], "energy_above_that_mixture_meV_per_atom": 29}, "structure": {"cell": {"a": 12.483, "b": 4.721, "c": 7.297, "beta": 94.51}, "sites": [["Mg", "8f", 0.0789, 0.191, 0.1038], ["Pd", "4e", 0, 0.6915, 0.25], ["Pd", "8f", 0.1397, 0.3172, 0.4601], ["Pd", "8f", 0.2142, 0.1769, 0.8182]], "relaxed_in": "r²SCAN", "before_relaxation": {"source": "a calculated one from the Alexandria database", "space_group": "C2/c", "cell": {"a": 12.599, "b": 4.773, "c": 7.363, "beta": 94.58}, "sites": [["Mg", "8f", 0.0793, 0.1903, 0.1039], ["Pd", "4e", 0, 0.6917, 0.25], ["Pd", "8f", 0.1394, 0.3179, 0.4599], ["Pd", "8f", 0.2141, 0.1758, 0.8184]]}}, "notes_on_the_results": {"notes": ["The relaxed crystal is itself among the listed phases, one from Alexandria.", "No lower state came from starting with parallel spins."]}, "run_times": {"relaxation_and_ground_state": ["The learned potential PET-MAD, first guess at the structure, which DFT may not use (14 atoms): 10 s on 4 vCPUs (Intel Xeon).", "r²SCAN single point, 5 runs (14 atoms): from 10 s (45 k-points, spin-polarised) to 55 s (162 k-points, light settings) on 4 vCPUs, summing to 2.9 min.", "r²SCAN relaxation, 2 runs (14 atoms): 39 s (200 k-points, 5 steps) and 66 s (480 k-points, 4 steps) on 4 vCPUs.", "r²SCAN single point with band energies (14 atoms, 240 k-points, bands at 315 k-points): 86 s on 4 vCPUs (Intel Xeon Platinum 8488C).", "Together these used 25 vCPU-minutes."]}}